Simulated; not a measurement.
{"formula": "Sc2Mg3Ga3", "space_group": "Pm", "property": "optical response and colour of a metal", "method": {"name": "r²SCAN", "program": "dft", "known_error": "In our tests on 21 metals, its reflectance near 633 nm missed the measured one by 4 percentage points in the median, but by 19 to 28 in copper, TiN and AuAl₂, and in an earlier test by 38 in VN."}, "notes": ["The spectrum is that of independent particles, without local fields or spin–orbit coupling. The free electrons' damping isn't calculated, but taken as 0.1 eV. The transitions between bands are smeared by 0.1 eV, and their lifetimes, which would smooth peaks and dips, are left out.", "A reflectance is a flat surface's at normal incidence, and the colour is that of its mirror reflection in daylight. They and ε are means over polarisations. The film is free-standing and has that mean ε, and the sunlight is AM1.5G. The sphere is far smaller than the wavelength, and a value for a range is a mean over photon energy.", "The lowest plasmon is taken as the first energy at which ε₁ rises through zero with an ε₂ under 2, or under 5 if that zero is sharp. The strongest peak of energy loss can lie far higher. Over 8 eV ε₁ often grazes zero, so the plasmon can be many eV wide, and another zero could have counted. Its energy hasn't been tested against measurement."], "structure": {"cell": {"a": 5.877, "b": 4.723, "c": 6.039, "beta": 115.09}, "sites": [["Sc", "1a", 0, 0, 0], ["Sc", "1b", 0.3159, 0.5, 0.7307], ["Mg", "1a", 0.4945, 0, 0.5098], ["Mg", "1a", 0.9822, 0, 0.4998], ["Mg", "1b", 0.7983, 0.5, 0.1982], ["Ga", "1a", 0.5116, 0, 0.0191], ["Ga", "1b", 0.3073, 0.5, 0.2344], ["Ga", "1b", 0.8052, 0.5, 0.6863]], "relaxed_in": "r²SCAN", "starting_structure": "a calculated one from the Open Quantum Materials Database"}, "values": {"unscreened_plasma_energy_of_free_electrons_eV": 4.01, "least_unscreened_plasma_energy_over_polarisations_eV": 3.38, "polarisation_of_plasmon_and_onset": "in the direction in which the crystal conducts best", "lowest_plasmon_eV": 13.5, "interband_onset_eV": null, "reflectance_percent": {"450 nm": 58, "550 nm": 57, "633 nm": 58, "650 nm": 58}, "permittivity_at_633_nm": {"ε1": -0.87, "ε2": 24}, "interband_ε2": {"0.5 eV": 58, "0.75 eV": 36, "1 eV": 40, "1.25 eV": 34, "1.5 eV": 27, "2 eV": 24, "3 eV": 16, "5 eV": 7.2}, "plasmonic_quality_−ε1/ε2_at_633_nm": 0.04, "colour_CIELAB": {"L*": 80, "a*": 0, "b*": 0, "C*": 0}, "sunlight_absorbed_by_an_opaque_piece_percent": 39, "daylight_through_a_10_nm_film_percent": 19, "width_of_hyperbolic_range_eV": 0.0, "absorption_of_a_small_sphere_in_water_um2_per_um3": {"400 to 700 nm": 13, "700 to 1350 nm": 4.7}, "mean_interband_ε2_from_800_to_2500_nm": 37}, "ground_state": {"method": "r²SCAN", "program": "dft", "energy_above_hull_meV_per_atom": 70, "magnetic_order": "none"}, "notes_on_the_results": {"notes": ["The free electrons' plasma energy is 4.01 eV (4.5 at 20° from a, 4.1 along b and 3.4 at 45° from c). The plasmon is given for light polarised in the direction in which the crystal conducts best. With the transitions between bands, the lowest plasmon lies at 13.50 eV, where that polarisation's ε₁ rises through zero and ε₂, with the free electrons' part, is 0.12.", "For light polarised in the direction in which the crystal conducts best, the ε₂ of the transitions between bands is already over 1 at 0.3 eV, the lowest energy that is looked at, so no onset is given. A clear window, in which it stays under 1 just above the plasmon, is looked for only where the plasmon lies under 5 eV.", "At 633 nm, by axis, ε is −5.3 + 23i at 14° from c, −2.1 + 27i at 39° from a and 4.8 + 23i along b. Depending on the polarisation, the reflectance runs from 53 to 60%, a contrast of 7 points.", "The absorption of a small sphere of it in water has no strong, clear peak between 0.5 and 5 eV, but rises to 63 μm² per μm³ by 5 eV. The sphere's plasmon needs ε₁ near −3.5 and a small ε₂.", "From 1.45 eV to 2.40 eV, ε₁ is negative for one polarisation and positive for another, and that is the widest of several such stretches. But to count as hyperbolic it has to be larger in size than ε₂ in both, and no such range is 0.05 eV wide. Within that stretch it comes nearest at 1.90 eV, where ε is −5.1 + 24i at 14° from c and 4.9 + 23i along b."]}, "run_times": {"this_property": ["r²SCAN single point with independent-particle optics (8 atoms, 420 k-points, 210-point k-mesh for the optics, 102 bands, k·p interpolation between the k-points): 1.7 min on 4 vCPUs (AMD EPYC)."]}}